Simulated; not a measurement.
{"formula": "Tl2(IO3)3", "space_group": "P-1", "property": "point defect", "of": {"defect": "interstitial H"}, "method": {"name": "DD-RSH-CAM supercell at one k-point, with the atoms held where r²SCAN left them after a search in PBEsol, and corrected for its size", "program": "VASP 6.6.1, with our DFT code for the band gap and the permittivities, our DFT code for the step to the valence-band top, and pydefect 0.10.1 for the correction", "known_error": "This sort of defect wasn't checked systematically, but donors' levels deeper than 0.1 eV were 0.4 eV from measured ones on average, and anion vacancies' 0.2 eV. Any check of this hybrid's levels against measurement, here or in the notes, used r²SCAN's step from the supercell's highest filled level to the valence-band top. None was repeated with the hybrid's own step, which is used here. That step is calculated in our DFT code, and is taken to be the same in VASP."}, "notes": ["Charges from +1 to −1 were calculated, in a supercell of 84 atoms whose images lie 11.5 Å apart. There, at one mean-value k-point, away from Γ, VASP relaxed 13 defect structures with PBEsol, and then, with r²SCAN, the best at each charge that the defect held. A relaxation stops, often at its first step in the second functional, once it is predicted to gain under 4 meV more in the first or 8 meV in the second, and that gain is counted. One that runs out of steps may have up to 50 meV left. The size correction (after Kumagai and Oba) uses a static permittivity of 11.2 to 18.8 by axis.", "Only its likeliest places were calculated, so a lower one may have been missed. Only the nearest neighbours are listed, so longer bonds may be left out.", "In our tests on nine oxides of Zn, Cd or main-group metals, DD-RSH-CAM's gap was always wider than the measured one, by 0.7 eV on average. So this gap may be too wide, and levels may lie nearer one edge or both than is given.", "The remaining notes are on the crystal's structure and ground state.", "The gap in r²SCAN is typically 20 to 30% too narrow, by our tests."], "caution": "Some of these results are doubtful; see the notes after them.", "values": {"host_band_gap_eV": 3.84, "stable_charges": [1, -1], "transition_levels": [{"charges": "+1/-1", "above_valence_band_eV": 2.61, "below_conduction_band_eV": 1.23}]}, "structure": {"cell": {"a": 7.129, "b": 7.147, "c": 10.664, "alpha": 87.61, "beta": 72.51, "gamma": 72.22}, "sites": [["Tl", "1a", 0, 0, 0], ["Tl", "1e", 0.5, 0.5, 0], ["Tl", "2i", 0.1652, 0.0381, 0.5979], ["I", "2i", 0.034, 0.5246, 0.8108], ["I", "2i", 0.4129, 0.4474, 0.3686], ["I", "2i", 0.4463, 0.9645, 0.1926], ["O", "2i", 0.0426, 0.5487, 0.3213], ["O", "2i", 0.081, 0.2112, 0.1817], ["O", "2i", 0.1577, 0.5466, 0.0491], ["O", "2i", 0.2859, 0.1461, 0.8118], ["O", "2i", 0.3219, 0.8375, 0.326], ["O", "2i", 0.3384, 0.5608, 0.61], ["O", "2i", 0.4145, 0.1987, 0.4112], ["O", "2i", 0.4335, 0.827, 0.0536], ["O", "2i", 0.4665, 0.6195, 0.8097]], "relaxed_in": "r²SCAN", "starting_structure": "a calculated one from the Materials Project"}, "ground_state": {"method": "r²SCAN", "program": "our DFT code", "energy_above_hull_meV_per_atom": 0, "magnetic_order": "none"}, "notes_on_the_results": {"notes": ["VASP then ran DD-RSH-CAM on four of the defect's structures and on the perfect cell, with the atoms held. Those are the states that were stable in r²SCAN or might become so, and the hybrid hasn't tested any other charge. The valence-band top is the perfect cell's highest level, moved by DD-RSH-CAM's own step from its k-point to the true top, and the gap of 3.8 eV is DD-RSH-CAM's by our DFT code. These values leave out spin–orbit coupling, which hardly changes the ground state's gap. The step from the perfect cell's highest filled level to the valence-band top is 0.18 eV, by two DD-RSH-CAM runs in our DFT code on r²SCAN's structures: the perfect supercell at its one k-point, and the crystal's own cell on a k-mesh. Having only one k-point shifts that level, usually downwards through the exact exchange, and counting the step from it cancels that error. DD-RSH-CAM's share of exact exchange falls from 100% at short range to 23% at long range, which is the inverse of the crystal's electronic permittivity, and is half way between at 0.4 Å.", "As the Fermi level rises through the gap, the defect's charge goes from +1 to −1. (+1/−1) lies 2.61 eV above the valence-band top and 1.23 eV below the conduction-band bottom. It takes more than one electron at once (negative U), and there the charge 0 lies 0.16 eV higher.", "Counting from the valence-band top, the study from r²SCAN's energies, in HSE06's gap of 3.0 eV, has (+1/0) at 1.93 eV; (0/−1) unsettled at 2.32 eV. That puts (+1/0) 1.03 eV below HSE06's conduction-band bottom. That study's energy at a charge of 0 isn't plain r²SCAN's, whose self-interaction tends to spread a carrier. The trapped electron's energy is taken from its orbital, as calculated in the same structure without that carrier. Not all of that study's levels are settled.", "At a charge of +1, it has 1 O at 1.02 Å. At a charge of −1, it has 1 O at 1.02 Å, and 3 O atoms have moved 0.7 to 0.8 Å off their sites.", "At a charge of +1, DD-RSH-CAM leaves a force of 0.8 eV/Å, net of any in the perfect cell, on an atom, so that state might gain up to some tenths of an eV by relaxing. With self-interaction taken out, the study in r²SCAN traps an electron 1.03 eV from the conduction-band bottom, at a charge of 0. Methods can differ by half an eV or more on such a carrier, even on one structure."]}, "run_times": {"this_property": ["Our DFT code, r²SCAN DFPT permittivity and Born charges with their ground state (28 atoms, 32 k-points, further k-points of its own for the field's response): 35 s on 16 vCPUs (AMD EPYC).", "Our DFT code, RPA@r²SCAN dielectric matrix at one q-point with its ground state (28 atoms, 2 k-points, 2,055 empty bands, 150 eV screening cutoff): 55 s on 16 vCPUs (AMD EPYC).", "Our DFT code, DD-RSH-CAM single point (28 atoms, 24 k-points): 4.6 min on 32 vCPUs (Intel Xeon).", "Our DFT code, DD-RSH-CAM's screened stand-in single point with band energies (28 atoms, 24 k-points, bands at 5 k-points): 8.5 min on 32 vCPUs (Intel Xeon).", "Our DFT code, r²SCAN single point, 2 runs (28 atoms): 10 s (24 k-points) and 15 s (90 k-points) on 16 vCPUs.", "Our DFT code, HSE06 single point with band energies (28 atoms, 24 k-points, bands at 5 k-points): 4.7 min on 32 vCPUs (Intel Xeon).", "Our DFT code, r²SCAN single point with band energies (28 atoms, 48 k-points, bands at 4 k-points): 11 s on 16 vCPUs (AMD EPYC).", "Our DFT code, r²SCAN DFPT Γ-point phonons, permittivity and Born charges with their ground state (28 atoms, 32 k-points, further k-points of its own for the field's response): 96 s on 16 vCPUs (AMD EPYC).", "pydefect, finite-size charge corrections, 27 runs: 2 to 3 s each on 4 vCPUs, summing to 63 s.", "Our DFT code, DD-RSH-CAM single point of the perfect supercell for the step to the valence-band top (84 atoms, 1 k-point): 51 s on 16 vCPUs (Intel Xeon).", "Our DFT code, DD-RSH-CAM single point with band edges for the step to the valence-band top (28 atoms, 48 k-points): 3.0 min on 16 vCPUs (Intel Xeon).", "Its runs, timed or not, include those on the perfect crystal, and the semilocal search for the defect's structures."]}}